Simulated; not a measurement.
{"formula": "WNiRhPt3", "space_group": "Cmcm", "property": "orbital make-up of the electronic states", "method": {"name": "r²SCAN, with Löwdin's projections of the states", "program": "our DFT code", "known_error": "In our tests on 61 crystals, our DFT code and VASP agreed within 0.05 eV on a centre and 1 point on a share nine times in ten, but another choice of orbitals often changes a share by 10 to 60% of itself, and typically moves a centre by 0.1 eV, or by 0.3 for an early metal's d and 0.7 for a metal's p."}, "notes": ["Our DFT code projects the states on free atoms' orbitals, made orthogonal by Löwdin's method, and our own script averages over energy, so counts and shares are approximate.", "A shell's centre is the mean energy of the middle 80% of its filled states, over all its element's atoms, and its marks are the means around their 10% and 90% points. Its count includes its share of the bonds, so a formally empty shell has one too.", "Energies are from the Fermi level, and states are counted down to −12 eV, or −17 for W 5d. A shell may have gaps between its marks, so its centre is a mean and needn't be a level. Weight in a distant band can pull a mark far out, and the centre too.", "Densities of states are of both spins, and are converged to about 5%, except beside narrow peaks and in dips. Those at the Fermi level are averaged over about 0.1 eV, so beside a steep edge they take in its tail.", "The rest of the states lies in shells that aren't named, such as most elements' outer s, or in no orbital, as between the atoms. Most metals' empty p shells aren't projected on, so their neighbours' counts and shares take in part of that weight.", "These states are calculated without spin–orbit coupling, which would split Pt 5d and W 5d.", "The remaining notes are on the crystal's structure and ground state.", "r²SCAN can give a metal moments that are too large, or that the real one lacks, and can choose the wrong order."], "structure": {"cell": {"a": 2.749, "b": 14.131, "c": 8.888}, "sites": [["W", "4a", 0, 0, 0], ["Ni", "4c", 0, 0.218, 0.25], ["Rh", "4c", 0, 0.5531, 0.25], ["Pt", "4c", 0, 0.8826, 0.25], ["Pt", "8f", 0, 0.3344, 0.5102]], "relaxed_in": "r²SCAN", "starting_structure": "a calculated one from the Alexandria database"}, "values": {"filled_shells": {"W 5d": {"electrons_per_atom": 4.8, "centre_eV": -3.55, "lower_mark_eV": -6.4, "upper_mark_eV": -0.8}, "Ni 3d": {"electrons_per_atom": 8.7, "centre_eV": -1.98, "lower_mark_eV": -4.1, "upper_mark_eV": -0.5}, "Rh 4d": {"electrons_per_atom": 8.2, "centre_eV": -3.08, "lower_mark_eV": -5.7, "upper_mark_eV": -0.8}, "Pt 5d": {"electrons_per_atom": 8.9, "centre_eV": -3.88, "lower_mark_eV": -6.3, "upper_mark_eV": -1.1}}, "states_at_the_fermi_level_per_eV_per_atom": 0.73, "mean_states_per_eV_per_atom_in_ranges_from_the_fermi_level": {"−1.5 to 0 eV": 1.16, "−0.3 to 0 eV": 0.82, "0 to 0.3 eV": 0.87, "0 to 1.5 eV": 0.71}, "shares_at_the_fermi_level_percent": {"Pt 5d": 34, "Ni 3d": 26, "Rh 4d": 16, "W 5d": 15, "the rest": 9}, "states_at_the_fermi_level_per_eV_per_atom_of_its_element": {"W 5d": 0.65, "Ni 3d": 1.15, "Rh 4d": 0.7, "Pt 5d": 0.49}}, "ground_state": {"method": "r²SCAN", "program": "our DFT code", "energy_above_hull_meV_per_atom": 92, "magnetic_order": "antiferromagnetic"}, "notes_on_the_results": {"notes": ["Within 1.5 eV of the Fermi level the density of states, per eV and atom and averaged over about 0.1 eV, is highest (1.42) at −1.20 eV. Within 1.5 eV of the Fermi level it is lowest (0.54) at +1.35 eV."]}, "run_times": {"this_property": ["Our DFT code, r²SCAN single point with density of states (12 atoms, 676 k-points, 4,608-point k-mesh for the density of states, spin-polarised): 15 min on 16 vCPUs (Intel Xeon)."]}}